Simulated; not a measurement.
{"formula": "NaBa2Nb5O15", "space_group": "P4bm", "property": "band gap under pressure", "method": {"name": "r²SCAN, from cells of slightly less and more volume with the shape and atoms relaxed, at 0 K", "program": "dft", "known_error": "In our tests of r²SCAN on nine mostly stiff crystals without moments, the gap's dE/d ln V was on average 1.0 eV from the measured one and its dE/dP 7 meV per GPa, though a soft crystal's error per GPa can be many times that."}, "notes": ["The remaining notes are on the crystal's structure and ground state.", "In a wide-gap oxide of Ti, V, Nb, Ta, Mo or W, the gap in r²SCAN is typically 0 to 15% below the measured edge of absorption, by our tests."], "caution": "Some of these results are doubtful; see the notes after them.", "values": {"gap_slope_with_pressure_meV_per_GPa": -3.8, "gap_slope_with_log_volume_eV": 0.5, "least_direct_gap_slope_with_log_volume_eV": null, "hydrostatic_bulk_modulus_GPa": 132}, "structure": {"cell": {"a": 12.474, "c": 4.058}, "sites": [["Na", "2a", 0, 0, 0.0049], ["Ba", "4c", 0.1715, 0.6715, 0.0534], ["Nb", "2b", 0.5, 0, 0.5399], ["Nb", "8d", 0.0751, 0.2087, 0.5444], ["O", "2b", 0.5, 0, 0.089], ["O", "4c", 0.2818, 0.7818, 0.5872], ["O", "8d", 0.0063, 0.6566, 0.5958], ["O", "8d", 0.0687, 0.8586, 0.6045], ["O", "8d", 0.0774, 0.2048, 0.0937]], "relaxed_in": "r²SCAN", "starting_structure": "a calculated one from the Materials Project"}, "ground_state": {"method": "r²SCAN", "program": "dft", "energy_above_hull_meV_per_atom": 12, "band_gap_eV": 3.04, "magnetic_order": "none"}, "notes_on_the_results": {"notes": ["With 2% less and more volume (steps of 0.02 in ln V), and the shape and atoms relaxed, the pressure changes by +2.88 and −2.38 GPa, which is a bulk modulus of 132 GPa. Each 1% of volume changes a by 0.21% and c by 0.59%.", "The r²SCAN gap changes by −11 meV when squeezed and by +8 meV when stretched, so dE/d ln V is 0.50 eV and dE/dP is −3.8 meV per GPa.", "The least direct gap changes by −5 meV when squeezed and by +15 meV when stretched. Those make no single slope. The squeezed side alone gives a dE/d ln V of 0.26 eV and the stretched side 0.76, and neither counts as a result.", "Its elastic constants didn't settle whether the structure is mechanically stable, and these results are for it with its symmetry kept.", "A slope of under 1 eV in the volume is within the method's error, so even its sign is unsure."]}, "run_times": {"this_property": ["r²SCAN relaxation in a fixed cell, 7 runs (46 atoms, 81 k-points): from 66 s (5 steps) to 3.1 min (6 steps) on 16 vCPUs (Intel Xeon), summing to 12 min.", "r²SCAN single point with band energies, 3 runs (46 atoms, 16 k-points): from 25 s (bands at 13 k-points) to 30 s (bands at 14 k-points) on 16 vCPUs (Intel Xeon), summing to 82 s.", "Together these used 3.5 vCPU-hours."]}}